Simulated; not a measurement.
{"formula": "Cu5Ga2Al", "space_group": "I4/mmm", "property": "orbital make-up of the electronic states", "method": {"name": "r²SCAN, with Löwdin's projections of the states", "program": "our DFT code", "known_error": "In our tests on 61 crystals, our DFT code and VASP agreed within 0.05 eV on a centre and 1 point on a share nine times in ten, but another choice of orbitals often changes a share by 10 to 60% of itself, and typically moves a centre by 0.1 eV, or by 0.3 for an early metal's d and 0.7 for a metal's p."}, "notes": ["Our DFT code projects the states on free atoms' orbitals, made orthogonal by Löwdin's method, and our own script averages over energy, so counts and shares are approximate.", "A shell's centre is the mean energy of the middle 80% of its filled states, over all its element's atoms, and its marks are the means around their 10% and 90% points. Its count includes its share of the bonds, so a formally empty shell has one too.", "Energies are from the Fermi level, and states are counted down to −12 eV, or −17 for Ga 4s, Ga 4p and Al 3p. A shell may have gaps between its marks, so its centre is a mean and needn't be a level. Weight in a distant band can pull a mark far out, and the centre too.", "Densities of states are of both spins, and are converged to about 5%, except beside narrow peaks and in dips. Those at the Fermi level are averaged over about 0.1 eV, so beside a steep edge they take in its tail.", "The rest of the states lies in shells that aren't named, such as most elements' outer s, or in no orbital, as between the atoms. Most metals' empty p shells aren't projected on, so their neighbours' counts and shares take in part of that weight."], "values": {"filled_shells": {"Cu 3d": {"electrons_per_atom": 9.7, "centre_eV": -3.73, "lower_mark_eV": -5.0, "upper_mark_eV": -2.6}, "Ga 4s": {"electrons_per_atom": 1.1, "centre_eV": -7.52, "lower_mark_eV": -11.5, "upper_mark_eV": -1.8}, "Ga 4p": {"electrons_per_atom": 2.6, "centre_eV": -4.7, "lower_mark_eV": -9.6, "upper_mark_eV": -0.9}, "Al 3p": {"electrons_per_atom": 2.8, "centre_eV": -4.08, "lower_mark_eV": -7.6, "upper_mark_eV": -0.7}}, "states_at_the_fermi_level_per_eV_per_atom": 0.21, "mean_states_per_eV_per_atom_in_ranges_from_the_fermi_level": {"−1.5 to 0 eV": 0.29, "−0.3 to 0 eV": 0.23, "0 to 0.3 eV": 0.2, "0 to 1.5 eV": 0.27}, "shares_at_the_fermi_level_percent": {"Ga 4p": 30, "Al 3p": 21, "Cu 3d": 20, "Ga 4s": 6, "the rest": 22}, "states_at_the_fermi_level_per_eV_per_atom_of_its_element": {"Cu 3d": 0.067, "Ga 4s": 0.053, "Ga 4p": 0.25, "Al 3p": 0.35}}, "structure": {"cell": {"a": 3.757, "c": 14.286}, "sites": [["Cu", "2a", 0, 0, 0], ["Cu", "8g", 0, 0.5, 0.1236], ["Ga", "4e", 0, 0, 0.2491], ["Al", "2b", 0, 0, 0.5]], "relaxed_in": "r²SCAN", "starting_structure": "a calculated one from the Alexandria database"}, "ground_state": {"method": "r²SCAN", "program": "our DFT code", "energy_above_hull_meV_per_atom": 62, "magnetic_order": "none"}, "notes_on_the_results": {"notes": ["Within 1.5 eV of the Fermi level the density of states, per eV and atom and averaged over about 0.1 eV, is highest (0.36) at −1.20 eV. Within 1.5 eV of the Fermi level it is lowest (0.20) at +0.15 eV."]}, "run_times": {"this_property": ["Our DFT code, r²SCAN single point with density of states (8 atoms, 10×10×10 k-mesh, 18×18×18 k-mesh for the density of states): 21 s on 16 vCPUs (AMD EPYC)."]}}